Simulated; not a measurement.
{"formula": "Rb3Ca2NpO6", "space_group": "C2/m", "property": "magnetic ground state among collinear orders", "method": {"name": "r²SCAN", "program": "dft", "known_error": "On compounds of Ce, Yb and the actinides in our tests, it told rightly whether a magnet has a net moment or is an antiferromagnet in 29 of 41, and gave moments to 30 of 43 that have no magnetic order."}, "notes": ["The moments are spins alone, and a site's is that within a sphere whose radius is about 0.4 of its atom's shortest bond.", "A label such as O1 counts that element's sites, in the structure's order.", "The values with spin–orbit coupling rest on a further run, with no atom moved and the spins started along c. All the others leave it out. A small change in an actinide's spin doesn't show that the coupling matters little.", "A partly filled 5f shell has several states in r²SCAN, and a calculation can end in one that is up to 0.1 eV per atom above the lowest, with another gap and another ranking of the magnetic orders.", "The moments on neptunium are the spins alone, without the orbital moment, which opposes the spin and is usually as large or larger. The real moments on neptunium, and their order, may be quite different, or they may vanish.", "r²SCAN puts the filled 5f levels of neptunium too high and the empty ones too low, so the real gap may be much wider than r²SCAN's, as it was by 1.5 to 2 eV in our tests of three dioxides.", "With spin–orbit coupling a gap in r²SCAN is usually too narrow, so it needn't be nearer the real one than the gap without."], "caution": "Some of these results are doubtful; see the notes after them.", "structure": {"cell": {"a": 6.08, "b": 10.465, "c": 6.763, "beta": 107.09}, "sites": [["Rb", "2a", 0, 0, 0], ["Rb", "4g", 0, 0.3279, 0], ["Ca", "4h", 0, 0.166, 0.5], ["Np", "2d", 0, 0.5, 0.5], ["O", "4i", 0.2539, 0, 0.6796], ["O", "8j", 0.2124, 0.3488, 0.6775]], "relaxed_in": "r²SCAN", "starting_structure": "a calculated one from the Alexandria database"}, "values": {"magnetic_order": "ferromagnetic", "kind_of_order_is_decided_in_this_method": false, "net_moment_μB_per_formula_unit": 2.0, "magnetisation_T": 0.11, "site_moments_μB": {"Np": 1.85, "O1": -0.03, "O2": -0.04}, "with_spin_orbit": {"sizes_of_spin_moments_μB": {"Np": 1.7}, "net_spin_moment_μB_per_formula_unit": 1.87}, "without_it_on_the_same_k_points": {"sizes_of_spin_moments_μB": {"Np": 1.85}, "net_spin_moment_μB_per_formula_unit": 2.0}, "list_of_orders": [{"order": "parallel spins", "energy_meV_per_magnetic_atom": 0}, {"order": "spins opposed in none of the Np–Np pairs at 6.05 Å and all at 6.76 Å", "energy_meV_per_magnetic_atom": 0.0}, {"order": "spins opposed in half of the Np–Np pairs at 6.05 Å and none at 6.76 Å", "energy_meV_per_magnetic_atom": 0.2}, {"order": "spins opposed in half of the Np–Np pairs at 6.05 Å and all at 6.76 Å", "energy_meV_per_magnetic_atom": 0.2}, {"order": "spins opposed in all of the Np–Np pairs at 6.05 Å and all at 6.76 Å", "energy_meV_per_magnetic_atom": 0.5}]}, "ground_state": {"method": "r²SCAN", "program": "dft", "energy_above_hull_meV_per_atom": 0}, "notes_on_the_results": {"notes": ["By their coarse meshes of k-points, the list's energies can be several meV off.", "The lowest orders that were compared lie within 1 meV per magnetic atom of each other, so in this method the crystal would order only below about 10 K, if at all, unless other pairs of spins couple more strongly.", "The magnetic order is undecided, since the lowest states are too close to rank with confidence. One of them has opposed spins and no net moment, and the values are for another.", "This is the lowest state found from seven collinear starts. The list's distances and energies, per Np, are from rougher runs with fewer k-points, on the structure relaxed from parallel spins. With the full k-points, and relaxed only where that promised a gain, the best other state lies within 0.1 meV per Np of it. In the rougher runs, an opposed order at +0.2 meV per Np has a gap in r²SCAN that is 0.09 eV wider than parallel spins'. The list leaves out further states, from +0.5 up."]}}